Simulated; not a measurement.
{"formula": "DyTmAg2Se4", "space_group": "Cmm2", "property": "band gap", "method": {"name": "HSE06, without phonons or spin–orbit coupling", "program": "our DFT code", "known_error": "In our tests on 80 compounds of Cu or Ag, HSE06 missed the measured gap by 0.35 eV on average, and was usually too narrow."}, "notes": ["Real 4f levels can lie within the gap, and absorb light below it.", "The remaining notes are on the crystal's structure and ground state.", "Dy and Tm are calculated as trivalent, with their 4f electrons held in the core, so those moments and levels are left out. Their PAW files are pslibrary's, regenerated with an added f projector that was set by agreement with VASP.", "Tm's empty 4f level may really lie below the conduction band, and narrow the gap."], "values": {"band_gap_eV": 1.83, "gap_type": "direct", "valence_top_at": "Γ", "conduction_bottom_at": "Γ", "least_direct_gap_eV": 1.83}, "structure": {"cell": {"a": 9.527, "b": 9.526, "c": 4.24}, "sites": [["Ag", "4c", 0.25, 0.25, 0], ["Dy", "2a", 0, 0, 0.2103], ["Tm", "2b", 0, 0.5, 0.7848], ["Se", "4d", 0.2038, 0, 0.718], ["Se", "4e", 0, 0.3006, 0.2766]], "relaxed_in": "r²SCAN", "starting_structure": "a calculated one from the Open Quantum Materials Database"}, "ground_state": {"method": "r²SCAN", "program": "our DFT code", "energy_above_hull_meV_per_atom": 0, "band_gap_eV": 1.37, "magnetic_order_without_4f_moments": "none"}, "run_times": {"this_property": ["Our DFT code, HSE06 single point with band energies (8 atoms, 105 k-points, bands at 4 k-points): 6.2 min on 16 vCPUs (Intel Xeon)."]}}